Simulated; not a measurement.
{"reaction": "IrI3 + H2 → IrHI2 + HI", "what": "Exchange of I in iridium triiodide with H2, in the gas", "about": "Each species is calculated as one uncharged molecule in vacuum, in its lowest form found, whatever its form in a real solid, liquid or vapour. Molecules are chosen to fill series, and some have never been made.", "series": ["Exchange of I in MI3 with H2, in the gas", "Exchange of X in IrX3 with H2, in the gas", "Exchange of I in IrI3 with a co-reactant, in the gas"], "method": {"program": "The DFT code, in Gaussian basis sets, with all electrons and scalar relativity (X2C).", "structures": "Shapes, conformers and spins were searched with the learned potential OrbMol-v2. The lowest few of each spin were then relaxed in PBE0-D3(BJ), which also gave the harmonic vibrations. That used x2c-TZVPPall on C and H, and the energies' basis on other atoms.", "energies": "Single points on those structures, each with a search for lower electronic states, in x2c-TZVPPall (quadruple zeta from K on) with added diffuse functions, and with no counterpoise correction. Open shells are unrestricted, and so is a singlet where that lowers it. Each species has the spin that is lowest in ωB97M-V, which is the main method. ωB97M(2) is a double hybrid. Its second-order term can fail badly for a partly filled d shell, above all in the first row.", "CCSD(T)": "On restricted Hartree–Fock orbitals, in x2c-TZVPPall, plus MP2's change on going to x2c-QZVPPall with added diffuse functions. Hf to Hg instead have cc-pwCVTZ-PP and cc-pwCVQZ-PP, with core potentials. The valence is correlated, with any shells just under it, and the rest is frozen. It isn't extrapolated to a complete basis. Where CCSD(T)'s reference wasn't Hartree–Fock's lowest determinant, both runs of MP2 kept that reference, by maximum overlap. ", "thermal_terms": "An ideal gas at 1 bar, of rigid rotors with PBE0-D3(BJ)'s unscaled harmonic vibrations. The entropy of modes under about 100 cm⁻¹ is damped by Grimme's formula. Only one conformer counts, so entropies and free energies of floppy molecules are rough. All the methods share these terms, and the spin–orbit shift.", "charges_and_bond_orders": "Intrinsic charges and spin populations come from the DFT code's own form of intrinsic atomic orbitals, and bond orders are Wiberg–Mayer indices in similar orbitals.", "spin_orbit_coupling": "Its shift is that of self-consistent two-component PBE0, in a triple-zeta basis with spin–orbit core potentials on heavy atoms. A light degenerate radical has its first-order lowering instead, and a free F, Cl or Br atom has its hydride's shift plus that lowering (an atom's from the DFT code's built-in PBE atom)."}, "check_against_measurements": "This reaction counts as unchecked, as the check had too few cases like it. On 30 measured exchange enthalpies (nearly all the mean, per ligand, of replacing all of a centre's halides, methyls or hydrides with HF or water), ωB97M-V is off by a mean of 5 kJ/mol (11%), and passes the marks that were set beforehand.", "check_of_the_search": "Of 139 random reactions that were searched again, with 2.5 times the effort and other random starts, 0 of 263 species and 2 of 32 saddles came out over 4 kJ/mol lower. The largest fall in a barrier was 41 kJ/mol (13%). The reaction enthalpies moved by a mean of 0.1 kJ/mol (0.04%). That leaves out 1 whose repeat hadn't ended.", "doubts": ["Some of these results are doubtful; see the notes after them."], "products_less_reactants": {"enthalpy_at_298_K_kJ_per_mol": {"ωB97M-V": 16.5, "PBE0-D3(BJ)": 27.3, "r²SCAN-D4": 33.7, "ωB97M(2)": 34.5, "CCSD(T)": 25.3}, "agreement": "The 5 values agree on its sign. They span 18 kJ/mol, or 109% of ωB97M-V's.", "its_parts_kJ_per_mol": {"ωB97M-V electronic energy": 17.5, "spin–orbit shift": -1.5, "PBE0-D3(BJ) zero-point energy": 3.6, "heating to 298 K": -3.1}, "PBE0-D3(BJ)_entropy_at_298_K_J_per_mol_K": 29, "ωB97M-V_Gibbs_energy_at_1_bar_kJ_per_mol": {"298 K": 8, "500 K": 2, "700 K": -4}, "D3(BJ)_dispersion's_part_of_PBE0's_value_kJ_per_mol": 8.1}, "barrier": {"path": "One step, in the reactant's spin, in which one molecule of the co-reactant binds to the centre, and passes a hydrogen to the leaving ligand's donor atom. No other mechanism was searched, and one may be faster. Oxidative addition followed by reductive elimination, a common path on a centre with d electrons to spare, wasn't searched.", "no_result": "In 48 tries the learned potential OrbMol-v2 found no saddle point that joins these reactants and products. That doesn't show that there is none."}, "species": [{"species": "IrI3", "name": "iridium triiodide", "formula": "I3Ir", "spin": "triplet", "⟨S²⟩_in_ωB97M-V": 2.022, "spins_tried": ["singlet", "triplet", "quintet"], "electronic_energies_of_other_low_spins_over_this_one_kJ_per_mol": {"singlet": {"ωB97M-V": 2.1, "PBE0-D3(BJ)": 7.9, "r²SCAN-D4": 12.7, "ωB97M(2)": -6.5}, "quintet": {"ωB97M-V": 21.4, "PBE0-D3(BJ)": 18.1, "r²SCAN-D4": 13.8, "ωB97M(2)": 30.3}}, "starts_relaxed": {"by the learned potential": 54, "by DFT, until clearly higher": 15}, "in_PBE0-D3(BJ)": {"bonds_to_the_centre": [{"ligand": "I", "count": 3, "distances_Å": {"Ir–I": 2.482}, "bond_order": 0.95, "relaxed_force_constant_N_per_m": 212, "ligand's_intrinsic_charge_e": -0.15}], "angles_degrees": {"I–Ir–I": [106, 149]}, "centre's_charge_e": {"intrinsic": 0.36, "Bader": 0.25}, "centre's_intrinsic_spin_population": 1.27, "dipole_moment_D": 0.39, "highest_filled_level_eV": -6.78, "orbital_gap_eV": 2.33, "zero_point_energy_kJ_per_mol": 4.8, "entropy_at_298_K_J_per_mol_K": 401, "strongest_harmonic_infrared_bands_[cm⁻¹,km/mol]": [[183, 1], [227, 5], [239, 51]], "atoms_Å": "Ir 0.000 0.000 0.000; I 1.340 -0.901 -1.884; I 0.066 2.470 -0.247; I -1.376 -0.438 2.018"}}, {"species": "H2", "name": "hydrogen", "formula": "H2", "smiles": "[H][H]", "spin": "singlet"}, {"species": "IrHI2", "name": "hydridodiiodoiridium", "formula": "HI2Ir", "spin": "triplet", "⟨S²⟩_in_ωB97M-V": 2.018, "spins_tried": ["singlet", "triplet", "quintet"], "electronic_energies_of_other_low_spins_over_this_one_kJ_per_mol": {"broken-symmetry singlet (a mixture of spins, with ⟨S²⟩ = 0.88 in ωB97M-V)": {"ωB97M-V": 19.1, "PBE0-D3(BJ)": 18.0, "r²SCAN-D4": 16.6, "ωB97M(2)": 16.0}}, "starts_relaxed": {"by the learned potential": 42, "by DFT, until clearly higher": 15}, "in_PBE0-D3(BJ)": {"bonds_to_the_centre": [{"ligand": "H", "count": 1, "distances_Å": {"Ir–H": 1.535}, "bond_order": 0.87, "relaxed_force_constant_N_per_m": 346, "ligand's_intrinsic_charge_e": 0.02}, {"ligand": "I", "count": 2, "distances_Å": {"Ir–I": 2.471}, "bond_order": 0.97, "relaxed_force_constant_N_per_m": 226, "ligand's_intrinsic_charge_e": -0.16}], "angles_degrees": {"H–Ir–I": [93], "I–Ir–I": [174]}, "centre's_charge_e": {"intrinsic": 0.3, "Bader": 0.26}, "centre's_intrinsic_spin_population": 1.33, "dipole_moment_D": 0.27, "highest_filled_level_eV": -7.16, "orbital_gap_eV": 2.58, "zero_point_energy_kJ_per_mol": 20.7, "entropy_at_298_K_J_per_mol_K": 354, "strongest_harmonic_infrared_bands_[cm⁻¹,km/mol]": [[251, 50], [498, 7], [2426, 4]], "atoms_Å": "Ir 0.000 0.000 0.000; H -0.419 0.603 -1.348; I -2.211 0.406 1.024; I 2.286 -0.514 -0.783"}}, {"species": "HI", "name": "hydrogen iodide", "formula": "HI", "smiles": "I", "spin": "singlet"}], "notes_on_the_results": {"doubts": ["The methods disagree on the spin of IrI3: the singlet is lower in ωB97M(2). Every value is for the triplet.", "The DFT code warned of IrI3 in CCSD(T) (reference not lowest), so that method's value is less sure.", "The DFT code warned of IrHI2 in CCSD(T) (reference not lowest), so that method's value is less sure."]}, "run_times": ["search over shapes, conformers and spins, with the learned potential OrbMol-v2, 4 runs (2 to 4 atoms): 10 to 19 s each on 4 vCPUs (AMD EPYC).", "PBE0-D3(BJ) relaxations and vibrations, in the DFT code (4 atoms): 7,726 s on 8 vCPUs (AMD EPYC).", "single points in four functionals, with PBE0's charges and bond orders, in the DFT code, 3 runs (4 atoms): 262 to 513 s each on 8 vCPUs (AMD EPYC).", "PBE0-D3(BJ) relaxations and vibrations, in the DFT code, 3 runs (2 to 4 atoms): 3 to 10,183 s each on 4 vCPUs (AMD EPYC).", "single points in four functionals, with PBE0's charges and bond orders, in the DFT code, 4 runs (2 to 4 atoms): 8 to 552 s each on 4 vCPUs (AMD EPYC).", "PBE0 single points without and with spin–orbit coupling, in the DFT code, 4 runs (2 to 4 atoms): 3 to 137 s each on 4 vCPUs (AMD EPYC).", "CCSD(T) in a triple-zeta basis, and MP2 in a quadruple-zeta one, in the DFT code, 4 runs (4 atoms): 545 to 3,221 s each on 16 vCPUs (AMD EPYC, Intel Xeon).", "CCSD(T) in a triple-zeta basis, and MP2 in a quadruple-zeta one, in the DFT code, 2 runs (2 atoms): 3 s each on 4 vCPUs (AMD EPYC).", "search for the saddle point, with the learned potential OrbMol-v2 (6 atoms): 149 s on 4 vCPUs (Intel Xeon)."]}